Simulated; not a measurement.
{"material": "amorphous SiO₂/largely crystalline HfO₂ with an oxide layer of Hg, at 3.6×10¹⁴ cations/cm²", "family": "thinner and thicker dipole layers between amorphous silica and largely crystalline hafnia", "design": {"dopant": "Hg", "codopant": null, "share": 50, "cations": 4}, "added_cations_1e14_per_cm2": {"Hg": 3.63}, "method": "Learned potentials made this structure. NEP89 quenched the two films, and PET-MAD relaxed them, and then, with every mass set to 25 u, melted the middle of the stack at 5000 K, held it at 3200 K for 4.5 ps, cooled it to 1400 K in 9 ps and then to 100 K, and relaxed it. r²SCAN at 500 eV (PAW, Γ point, dipole correction) then relaxed it for up to 12 steps, towards 0.12 eV/Å. Atoms tagged 0 stayed where the potentials put them, and those tagged 2 moved as one body. The undoped stacks' and crystalline oxides' values were calculated beforehand in the DFT code, with the same PAW files. A threshold shift is the vacuum step of a blank, which is the same stack with a layer of HfO₂, less this stack's. The blank's layer has as many cations as this one. What HSE06 adds to the blank is taken from a blank with eight. No cell was tested for whether bonds still join the silica to the hafnia.", "check_against_measurements": "At this dose the method failed its check. With La, Al and Y, mean shifts from the blank were 0.165 V off, where predicting no shift gives 0.166, though the three came out in the measured order. From the stack with no layer, which wasn't the check's zero, they were 0.05 V off. The measured values were interpolated or scaled from other doses, and the other elements and quantities are unchecked at this one. No measured shift was compared for Hg.", "limits": "There is no silicon channel, gate metal or fixed charge, and the layer was put at the interface by hand. The potentials have no explicit long-range electrostatics. PET-MAD's energies favour large dipoles more than r²SCAN's do, so it probably exaggerates differences between layers. The slab's free faces can set its gap. The melt's height is fixed by an assumed volume for each oxide, which the added thickness mostly repeats.", "note": "This is one small glass. Its step scatters from glass to glass by 0.6 to 1.2 V, depending on the layer, so only the mean of many is a prediction. A state's shares are as the DFT code divides it among the atoms, and another division would give other shares.", "zero_of_the_shifts": "The blank only adds HfO₂ to HfO₂, which should shift nothing, yet its vacuum step lies 0.21 ± 0.05 V from that of the stack with no layer, for an unknown cause. So the zero of these shifts is unsure by about that much, and those from the blank were mostly more negative than the measured ones.", "threshold_shift_of_all_cells_V": {"mean": -0.625, "standard_error": 0.087, "cells": 96, "mean_from_the_stack_with_no_layer": -0.365}, "r2SCAN": {"vacuum_step_hafnia_less_silica_eV": -0.686, "slab_gap_eV": 1.568, "highest_filled_state_shares": {"O": 0.95, "Si": 0.0, "Hf": 0.05, "Hg": 0.0}, "lowest_empty_state_shares": {"O": 0.46, "Si": 0.02, "Hf": 0.03, "Hg": 0.49}, "threshold_shift_V": -1.101, "largest_force_left_eV_per_angstrom": 0.057, "dopants": {"Hg": {"effective_coordination_number": 2.28, "oxygen_bond_angstrom": 2.063, "share_of_its_oxygens_on_Si": 0.43, "share_of_its_oxygens_on_Hf": 0.57}}, "Si_O_Si_bridges": 43, "oxygens_on_one_Si": 10, "O_O_bonds": 0}, "structure_from_the_learned_potentials": {"cell_angstrom": [10.5, 10.5, 28.0], "elements": "O O O O O Si Si O Si Si Si Si O O O O O O Si O O O Si O Si Si O Si Si O O O O O O Si O O O O Si O O O O Si Si Si O O O Si Si Si O O O O O O O Si O O O Si O O Si Si O O Hf O O O Hf Hf O O O O Hf O O Hf O O Hf O Hf O O O Hf O O O O O Hf Hf O O O O O O O Hf O O O O O O O Hf Hf Hf Hf O O O O O Hf O O Hf Hf O O Hf Hf O O Hf Hf O Hf Hf O O Hg O O Hg Hg O O Hg", "tags": "00011101110100101100001110110011101000110001010010101100001001111000111112211211212111211122221112222112222221121112112221112222221211211211122111111111", "positions_angstrom": [[0.65, 7.372, 8.759], [7.923, 1.244, 8.988], [8.606, 9.774, 5.975], [1.867, 2.942, 13.041], [3.298, 9.903, 10.669], [7.789, 6.84, 10.13], [7.054, 9.508, 6.417], [6.41, 7.299, 10.834], [8.31, 2.783, 9.328], [5.424, 6.438, 11.801], [3.577, 5.791, 7.35], [4.575, 0.243, 11.293], [9.646, 9.429, 8.282], [1.666, 3.479, 5.423], [8.96, 7.934, 10.275], [0.365, 2.667, 7.521], [8.272, 3.604, 12.871], [1.48, 5.712, 11.202], [6.63, 6.561, 7.153], [2.725, 1.775, 7.044], [2.504, 6.864, 6.75], [7.392, 6.573, 8.597], [2.635, 2.439, 11.737], [1.604, 1.203, 11.355], [6.57, 4.929, 15.446], [6.426, 0.661, 8.725], [5.635, 0.468, 10.108], [7.482, 4.333, 11.613], [10.016, 9.482, 6.714], [9.395, 3.806, 5.65], [9.735, 2.781, 10.068], [8.342, 5.521, 10.905], [5.224, 9.946, 12.518], [0.58, 0.2, 6.531], [6.951, 9.251, 14.287], [1.262, 1.297, 7.534], [8.175, 3.65, 7.963], [7.003, 2.709, 5.724], [7.177, 3.258, 10.444], [4.043, 6.078, 11.058], [0.353, 3.848, 6.374], [1.536, 0.612, 8.963], [5.041, 6.431, 7.441], [4.062, 1.669, 11.879], [3.737, 4.37, 6.604], [1.06, 6.007, 12.768], [5.783, 1.675, 6.033], [3.136, 2.977, 6.039], [7.994, 5.334, 14.695], [4.432, 2.27, 5.306], [9.954, 0.959, 13.699], [7.929, 3.869, 6.376], [2.815, 5.231, 10.405], [1.8, 10.443, 10.366], [6.676, 9.743, 7.99], [6.801, 7.912, 6.248], [5.627, 1.62, 7.667], [6.175, 0.134, 5.591], [5.288, 7.384, 13.095], [0.434, 5.36, 6.991], [0.163, 8.031, 6.298], [10.23, 8.5, 9.478], [0.654, 9.321, 10.552], [6.124, 5.011, 12.164], [2.306, 5.71, 13.756], [0.928, 6.899, 7.204], [2.892, 5.455, 8.781], [7.207, 5.324, 6.266], [5.427, 8.877, 13.719], [9.159, 4.352, 14.082], [2.895, 3.616, 10.66], [10.291, 5.105, 13.246], [10.288, 3.058, 17.402], [1.489, 0.322, 20.681], [10.234, 8.427, 22.691], [6.732, 6.889, 19.099], [5.146, 5.684, 18.53], [3.236, 1.739, 21.165], [3.274, 0.068, 17.306], [10.201, 6.744, 19.08], [6.738, 0.369, 22.636], [9.952, 3.362, 15.169], [10.234, 6.987, 21.168], [6.246, 4.128, 18.941], [2.714, 3.111, 15.423], [8.395, 6.051, 18.365], [4.985, 8.102, 20.878], [2.974, 1.734, 19.061], [1.421, 0.1, 18.451], [2.038, 0.19, 14.501], [4.986, 9.575, 22.266], [8.497, 5.573, 20.682], [3.236, 0.37, 22.638], [8.483, 8.099, 20.88], [1.179, 1.919, 14.614], [4.796, 8.531, 17.896], [6.695, 3.334, 15.681], [6.732, 8.428, 22.694], [4.985, 2.853, 20.874], [6.737, 5.618, 22.637], [4.986, 4.325, 22.265], [3.288, 5.06, 15.34], [9.092, 7.05, 16.825], [10.239, 5.618, 22.641], [3.236, 5.62, 22.639], [3.237, 8.429, 22.692], [8.497, 0.322, 20.682], [1.488, 5.572, 20.682], [10.238, 0.367, 22.639], [1.521, 6.441, 18.281], [8.542, 1.59, 17.004], [8.486, 2.85, 20.879], [3.314, 6.494, 19.093], [1.217, 1.615, 16.813], [1.036, 4.559, 17.627], [1.485, 8.1, 20.881], [1.825, 8.575, 17.99], [3.382, 8.632, 16.633], [3.234, 6.99, 21.167], [6.733, 6.989, 21.168], [1.486, 9.575, 22.267], [4.043, 4.302, 17.305], [6.548, 5.763, 16.853], [10.165, 9.784, 18.079], [4.991, 0.326, 20.681], [10.238, 3.178, 22.689], [8.486, 9.574, 22.267], [6.734, 3.179, 22.69], [1.489, 2.85, 20.877], [1.488, 4.324, 22.266], [8.578, 0.225, 18.578], [3.238, 3.178, 22.691], [5.142, 5.243, 14.753], [3.387, 2.354, 17.226], [6.735, 1.74, 21.166], [2.674, 6.657, 16.439], [8.647, 4.108, 17.844], [8.489, 4.324, 22.266], [5.297, 10.438, 18.448], [10.277, 1.734, 19.008], [6.892, 2.87, 17.627], [10.237, 1.737, 21.165], [4.987, 5.575, 20.68], [6.814, 1.423, 19.11], [1.305, 9.071, 13.666], [7.048, 9.728, 17.861], [4.351, 8.927, 14.899], [8.154, 0.761, 14.946], [7.974, 8.066, 15.595], [0.474, 7.508, 12.864], [5.246, 1.593, 17.177], [9.685, 1.731, 11.804]]}, "structure_after_r2SCAN": {"cell_angstrom": [10.5, 10.5, 28.0], "elements": "O O O O O Si Si O Si Si Si Si O O O O O O Si O O O Si O Si Si O Si Si O O O O O O Si O O O O Si O O O O Si Si Si O O O Si Si Si O O O O O O O Si O O O Si O O Si Si O O Hf O O O Hf Hf O O O O Hf O O Hf O O Hf O Hf O O O Hf O O O O O Hf Hf O O O O O O O Hf O O O O O O O Hf Hf Hf Hf O O O O O Hf O O Hf Hf O O Hf Hf O O Hf Hf O Hf Hf O O Hg O O Hg Hg O O Hg", "tags": "00011101110100101100001110110011101000110001010010101100001001111000111112211211212111211122221112222112222221121112112221112222221211211211122111111111", "positions_angstrom": [[0.65, 7.372, 8.759], [7.923, 1.244, 8.988], [8.606, 9.774, 5.975], [1.824, 3.011, 13.025], [3.28, 9.95, 10.675], [7.779, 6.884, 10.122], [7.054, 9.508, 6.417], [6.4, 7.354, 10.812], [8.302, 2.787, 9.335], [5.412, 6.523, 11.802], [3.577, 5.791, 7.35], [4.547, 0.309, 11.28], [9.646, 9.429, 8.282], [1.666, 3.479, 5.423], [8.955, 7.967, 10.274], [0.365, 2.667, 7.521], [8.268, 3.731, 12.881], [1.461, 5.809, 11.185], [6.63, 6.561, 7.153], [2.725, 1.775, 7.044], [2.504, 6.864, 6.75], [7.392, 6.573, 8.597], [2.592, 2.497, 11.727], [1.572, 1.248, 11.351], [6.53, 5.134, 15.418], [6.426, 0.661, 8.725], [5.622, 0.493, 10.101], [7.465, 4.399, 11.607], [10.016, 9.482, 6.714], [9.395, 3.806, 5.65], [9.73, 2.772, 10.073], [8.333, 5.565, 10.887], [5.186, 10.049, 12.525], [0.58, 0.2, 6.531], [6.823, 9.452, 14.381], [1.262, 1.297, 7.534], [8.175, 3.65, 7.963], [7.003, 2.709, 5.724], [7.187, 3.29, 10.457], [4.026, 6.149, 11.068], [0.353, 3.848, 6.374], [1.536, 0.612, 8.963], [5.041, 6.431, 7.441], [4.028, 1.741, 11.839], [3.737, 4.37, 6.604], [1.051, 6.158, 12.741], [5.783, 1.675, 6.033], [3.136, 2.977, 6.039], [7.949, 5.535, 14.65], [4.432, 2.27, 5.306], [9.865, 1.122, 13.766], [7.929, 3.869, 6.376], [2.799, 5.295, 10.412], [1.78, 10.476, 10.38], [6.676, 9.743, 7.99], [6.801, 7.912, 6.248], [5.627, 1.62, 7.667], [6.175, 0.134, 5.591], [5.307, 7.504, 13.076], [0.434, 5.36, 6.991], [0.163, 8.031, 6.298], [10.237, 8.509, 9.479], [0.651, 9.34, 10.544], [6.109, 5.087, 12.151], [2.29, 5.858, 13.727], [0.928, 6.899, 7.204], [2.892, 5.455, 8.781], [7.207, 5.324, 6.266], [5.361, 8.992, 13.733], [9.122, 4.546, 14.066], [2.85, 3.683, 10.662], [10.262, 5.292, 13.234], [10.212, 3.31, 17.401], [1.396, 0.593, 20.666], [10.14, 8.698, 22.676], [6.645, 7.162, 19.07], [5.07, 5.942, 18.54], [3.143, 2.009, 21.15], [3.193, 0.324, 17.284], [10.108, 6.996, 19.072], [6.644, 0.64, 22.621], [9.905, 3.569, 15.165], [10.141, 7.258, 21.153], [6.213, 4.414, 18.968], [2.644, 3.357, 15.405], [8.303, 6.266, 18.392], [4.892, 8.372, 20.863], [2.884, 1.988, 19.051], [1.337, 0.352, 18.439], [1.941, 0.356, 14.586], [4.892, 9.846, 22.251], [8.403, 5.844, 20.667], [3.142, 0.64, 22.622], [8.389, 8.37, 20.865], [1.11, 2.104, 14.651], [4.721, 8.801, 17.846], [6.663, 3.541, 15.651], [6.638, 8.698, 22.679], [4.892, 3.124, 20.859], [6.644, 5.889, 22.622], [4.893, 4.595, 22.25], [3.241, 5.299, 15.356], [9.024, 7.228, 16.825], [10.145, 5.889, 22.626], [3.143, 5.89, 22.624], [3.143, 8.7, 22.677], [8.404, 0.592, 20.667], [1.395, 5.842, 20.667], [10.145, 0.638, 22.624], [1.435, 6.681, 18.29], [8.442, 1.854, 16.988], [8.393, 3.121, 20.864], [3.239, 6.772, 19.074], [1.148, 1.872, 16.808], [0.98, 4.787, 17.633], [1.392, 8.371, 20.866], [1.74, 8.834, 18.017], [3.273, 8.888, 16.629], [3.141, 7.26, 21.152], [6.64, 7.26, 21.153], [1.393, 9.845, 22.252], [3.995, 4.548, 17.3], [6.51, 5.944, 16.842], [10.081, 10.106, 17.941], [4.897, 0.597, 20.666], [10.144, 3.448, 22.674], [8.393, 9.844, 22.252], [6.641, 3.45, 22.675], [1.395, 3.121, 20.862], [1.395, 4.594, 22.251], [8.498, 0.485, 18.565], [3.145, 3.449, 22.676], [5.093, 5.46, 14.751], [3.292, 2.619, 17.226], [6.642, 2.011, 21.151], [2.573, 6.896, 16.436], [8.582, 4.334, 17.857], [8.396, 4.594, 22.251], [5.208, 10.709, 18.427], [10.184, 1.99, 18.999], [6.794, 3.148, 17.623], [10.144, 2.008, 21.15], [4.894, 5.845, 20.665], [6.729, 1.691, 19.087], [1.304, 9.236, 13.674], [6.965, 10.022, 17.806], [4.209, 9.014, 14.842], [8.063, 0.974, 15.0], [7.868, 8.282, 15.67], [0.52, 7.679, 12.812], [5.15, 1.867, 17.174], [9.666, 1.816, 11.85]]}, "run_times": ["melt and quench of 2 cells with the learned potential PET-MAD, 64 runs (152 atoms): 1,968 to 5,319 s each on 4 vCPUs (AMD EPYC, Intel Xeon).", "r²SCAN relaxation, 122 runs (152 atoms): 125 to 1,780 s each on 16 vCPUs (AMD EPYC, Intel Xeon).", "HSE06 single point, 4 runs (152 atoms): 335 to 426 s each on 16 vCPUs (AMD EPYC)."]}